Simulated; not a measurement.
{"film": "amorphous In–Ga–Zn oxide (In:Ga:Zn = 1:4:1)", "defect": "an oxygen vacancy", "method": "Plane-wave PAW DFT in VASP 6.6.1, with the potentials In_d, Ga_d_GW, Zn, O and H, at 450 eV, in a periodic amorphous cell of about 72 metal atoms, made self-consistent at the one k-point (¼, ¼, ¼). Each run begins with a rough one in PBEsol, which in a charged cell gives a BRMIX warning, as it starts from neutral atoms. Every run is a single point at a structure that r²SCAN relaxed in our DFT code, in a cell that a learned potential had quenched. A defect's structure is a minimum from a search about one site. It needn't be the lowest there, nor its charge the stable one. The cell has one defect for about 100 O, and a uniform background cancels any charge. Its O are matched to the perfect film's by the least movement, which also names any vacant site, and a distance from the defect is from the nearest of that site and its H. r²SCAN and LAK are meta-GGAs, and HSE06 is a screened hybrid. A hyperfine coupling, as ESR or ENDOR sees it, is between the cell's one unpaired electron and a nucleus, with the atoms at rest, scalar relativity and no spin–orbit coupling. It has an isotropic (Fermi contact) part and a dipolar one, and its principal values include both. The core's polarisation is included for O, and left out for the metals. The nuclear g-factors are 5.586 for ¹H, −0.758 for ¹⁷O, 1.231 for ¹¹⁵In, 1.344 for ⁶⁹Ga and 0.350 for ⁶⁷Zn, from PySCF's table. An atom's spin is that within its own sphere, so the atoms' spins add up to less than one, and H's small sphere holds only about 37% of a neutral H atom's. The spread is the share of the atoms over which the spin lies, by the participation ratio of their spins' sizes. The pattern's standard deviation is that in field of all the ESR lines together, resolved splittings included, from the couplings of all the cell's In, Ga and H, taken as those isotopes, over all directions, at a g of 2 and in a much greater field. It isn't one line's width, and where one nucleus gives most of it, ESR may see separate lines. In, Ga and Zn count as bonded to O within 2.65, 2.35 and 2.5 Å, and to H within 2.45, 2.2 and 2.25, and H to O within 1.3.", "film's_making": "The film is modelled by 8 cubic, periodic and stoichiometric cells of 174 atoms, with no surface and no hydrogen of their own. A learned potential cooled each from a melt, at 10 K/ps from 1,900 to 700 K, at no pressure. r²SCAN relaxed the cells to zero pressure, though a cube keeps a shear stress of about 1 GPa, and aged them: it put a vacancy (neutral, and +2) or a proton at each O, or a hydride beside each metal atom, relaxed, undid that and relaxed again, and kept any form that was over 0.04 eV lower with no O–O or metal–metal bond. A wider search can still find lower ones. A sputtered or ALD film isn't made so, and its structure may differ.", "known_errors": "Such a form is almost never the stable one, and many sites have none. Of about 2,100, 99% lay over the mean of the two neighbouring charges in HSE06, and a neutral H atom by 1.7 to 3.2 eV. In eight small radicals in r²SCAN, each element's largest principal values were on average within 3% of those of PySCF with all electrons. In another, whose spin lies in a p orbital of O, r²SCAN's isotropic part there was 50% too large, and HSE06's 4%. At a Zn with spin in its d shell, the core's term that is left out can exceed the isotropic coupling. In six defects' cells in r²SCAN, four k-points moved the largest isotropic coupling by at most 3%, though in three the gap closed, so a larger cell, which wasn't tried, might not hold the electron so. LAK's and HSE06's values are at r²SCAN's structure, and would differ at their own. No second code has repeated a film.", "lab_check": "Against the largest principal values at ten nuclei, of interstitial Zn in ZnSe, H in CaF₂, muonium in MgO and the radicals ZnH, GaO and InO, HSE06's median miss was 5%, with eight within 30%, which passes our bars of 15% and three quarters. r²SCAN's was 5%, and LAK's 6%. But the only Ga and In among them, in GaO and InO, were 46 and 68% too small in HSE06, 30 and 44% in r²SCAN, and 10 and 12% in LAK. We found no measured coupling of a vacancy, or in a film.", "series": "Hyperfine couplings: oxygen vacancies in amorphous In–Ga–Zn oxide (In:Ga:Zn = 1:4:1)", "cell": {"name": "cell 4, site 149", "atoms_with_no_defect": "In12 Ga48 Zn12 O102", "side_Å": 12.87, "film's_density_g/cm³": 5.53}, "charge": "+1", "metals_about_the_vacant_site_in_the_perfect_film": "InGa2Zn", "atoms_within_4_Å_of_the_defect_or_described_below,_by_their_numbers_in_this_cell,_xyz_in_Å": "the vacant site: 0.00 0.00 0.00; Ga 48: -1.02 -0.94 0.92; Zn 70: 0.74 1.41 1.22; Ga 33: -0.42 1.41 -1.82; In 2: 1.26 -1.65 -1.21; O 92: 1.13 0.27 -2.12; O 155: 0.65 2.38 -0.56; O 99: 0.00 -2.51 0.37; O 139: -2.47 -0.90 -0.22; O 79: -2.02 1.77 -0.88; O 83: 2.70 -0.99 0.24; O 171: -1.55 0.05 -2.72; O 75: -1.77 -0.84 2.57; O 170: -0.49 1.94 2.59; O 169: 1.32 -1.38 2.71; O 118: -0.51 -2.57 -2.24; O 82: 2.49 1.24 2.03; Ga 26: -3.07 0.32 -1.63; Ga 58: 2.83 -0.56 2.09; In 0: 2.62 1.84 -1.84; Ga 55: -1.18 -3.52 -0.82; Ga 42: -1.61 0.85 3.51; Ga 18: -4.01 -2.08 -0.31; Ga 23: -1.84 -2.23 3.90", "electrons": "one more than O²⁻, OH⁻, H⁻ and H₂ need", "spin's_spread": {"r²SCAN": 0.039, "LAK": 0.039, "HSE06": 0.034}, "atom_with_the_most_spin_in_its_sphere": {"r²SCAN": "Ga 48", "LAK": "Ga 48", "HSE06": "Ga 48"}, "nuclei,_which_are_any_H_and_the_atoms_with_the_most_spin_or_contact_density": [{"nucleus": "⁶⁹Ga of atom 48", "neighbours": "O at 1.81, 1.84 and 1.95 Å; nearest metal Zn at 2.95 Å", "from_the_defect_Å": 1.67, "in_the_perfect_film": "O at 1.81, 1.83, 1.84 and 1.94 Å; nearest metal Ga at 3.02 Å", "moved_from_there_Å": 0.23, "spin_in_s,_p_and_d": {"r²SCAN": "0.090 0.108 0.009", "LAK": "0.092 0.107 0.008", "HSE06": "0.094 0.111 0.011"}, "isotropic_coupling_MHz": {"r²SCAN": 1732, "LAK": 1772, "HSE06": 1767}, "principal_values_MHz": {"r²SCAN": [1660, 1661, 1874], "LAK": [1696, 1697, 1923], "HSE06": [1693, 1694, 1914]}}, {"nucleus": "⁶⁷Zn of atom 70", "neighbours": "O at 1.92, 1.94, 2.03 and 2.40 Å; nearest metal Ga at 2.94 Å", "from_the_defect_Å": 2.0, "in_the_perfect_film": "O at 1.94, 1.95, 1.97, 2.10 and 2.48 Å; nearest metal Ga at 2.96 Å", "moved_from_there_Å": 0.08, "spin_in_s,_p_and_d": {"r²SCAN": "0.017 0.032 0.016", "LAK": "0.015 0.031 0.017", "HSE06": "0.018 0.033 0.013"}, "isotropic_coupling_MHz": {"r²SCAN": 72.9, "LAK": 64.0, "HSE06": 76.5}, "principal_values_MHz": {"r²SCAN": [64.7, 65.8, 88.3], "LAK": [55.3, 56.3, 80.4], "HSE06": [68.4, 69.4, 91.6]}}, {"nucleus": "¹⁷O of atom 99", "neighbours_(and_how_many_O_each_metal_has)": "Ga at 1.95 Å (3 O), Ga at 1.96 Å (4 O), In at 2.20 Å (5 O), Zn at 2.20 Å (5 O)", "from_the_defect_Å": 2.54, "in_the_perfect_film": "Ga at 1.93 Å (4 O), Ga at 1.94 Å (4 O), Zn at 2.14 Å (5 O), In at 2.27 Å (6 O)", "moved_from_there_Å": 0.18, "spin_in_s,_p_and_d": {"r²SCAN": "0.006 0.057 0.000", "LAK": "0.006 0.060 0.000", "HSE06": "0.006 0.056 0.000"}, "isotropic_coupling_MHz": {"r²SCAN": -55.0, "LAK": -56.7, "HSE06": -55.1}, "principal_values_MHz": {"r²SCAN": [-43.5, -43.6, -77.8], "LAK": [-45.3, -45.8, -78.8], "HSE06": [-43.4, -43.7, -78.2]}}, {"nucleus": "¹⁷O of atom 75", "neighbours_(and_how_many_O_each_metal_has)": "Ga at 1.81 Å (3 O), Ga at 1.92 Å (6 O), Ga at 1.94 Å (5 O)", "from_the_defect_Å": 3.24, "in_the_perfect_film": "Ga at 1.81 Å (4 O), Ga at 1.92 Å (6 O), Ga at 1.94 Å (5 O)", "moved_from_there_Å": 0.05, "spin_in_s,_p_and_d": {"r²SCAN": "0.003 0.045 0.000", "LAK": "0.003 0.046 0.000", "HSE06": "0.003 0.043 0.000"}, "isotropic_coupling_MHz": {"r²SCAN": -27.0, "LAK": -28.9, "HSE06": -26.4}, "principal_values_MHz": {"r²SCAN": [-17.5, -17.8, -45.7], "LAK": [-19.7, -19.9, -47.1], "HSE06": [-17.0, -17.5, -44.7]}}, {"nucleus": "⁶⁹Ga of atom 18", "neighbours": "O at 1.90, 1.90, 1.94, 1.95 and 1.95 Å; nearest metal Ga at 2.89 Å", "from_the_defect_Å": 4.53, "in_the_perfect_film": "O at 1.88, 1.91, 1.92, 1.92 and 1.98 Å; nearest metal Ga at 2.90 Å", "moved_from_there_Å": 0.11, "spin_in_s,_p_and_d": {"r²SCAN": "0.003 0.003 0.001", "LAK": "0.003 0.003 0.001", "HSE06": "0.003 0.003 0.001"}, "isotropic_coupling_MHz": {"r²SCAN": 60.4, "LAK": 56.1, "HSE06": 51.5}, "principal_values_MHz": {"r²SCAN": [57.8, 58.2, 65.3], "LAK": [53.4, 53.6, 61.3], "HSE06": [49.1, 49.3, 56.2]}}, {"nucleus": "⁶⁹Ga of atom 23", "neighbours": "O at 1.91, 1.92, 1.94, 1.99, 2.11 and 2.26 Å; nearest metal Ga at 3.08 Å", "from_the_defect_Å": 4.85, "in_the_perfect_film": "O at 1.91, 1.92, 1.94, 1.99, 2.10 and 2.26 Å; nearest metal Ga at 3.08 Å", "moved_from_there_Å": 0.02, "spin_in_s,_p_and_d": {"r²SCAN": "0.002 0.001 0.001", "LAK": "0.002 0.001 0.001", "HSE06": "0.002 0.001 0.001"}, "isotropic_coupling_MHz": {"r²SCAN": 41.5, "LAK": 37.8, "HSE06": 37.6}, "principal_values_MHz": {"r²SCAN": [40.0, 40.3, 44.4], "LAK": [36.2, 36.4, 40.9], "HSE06": [36.0, 36.3, 40.3]}}], "ESR_pattern's_standard_deviation_mT": {"whole": {"r²SCAN": 69.5, "LAK": 71.0, "HSE06": 70.8}, "without_the_nucleus_that_adds_most": {"r²SCAN": 5.3, "LAK": 3.9, "HSE06": 4.5}}, "run_times": ["r²SCAN single point with spin, and hyperfine couplings, in VASP (173 atoms): 3,123 s on 16 vCPUs (AMD EPYC).", "LAK single point with spin, and hyperfine couplings, in VASP (173 atoms): 1,710 s on 16 vCPUs (Intel Xeon).", "HSE06 single point with spin, and hyperfine couplings, in VASP (173 atoms): 2,837 s on 32 vCPUs (Intel Xeon)."]}